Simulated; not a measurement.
{"material": "amorphous P₂Zr₂O₉ on GaN", "family": "amorphous insulators on GaN and silicon carbide", "design": {"channel": "GaN", "host": "Zr", "guest": "P", "share": 0.5, "nitrogen": 0}, "what": "one periodic stack of amorphous P₂Zr₂O₉ and GaN(0001), with two interfaces", "formula": "Ga120Zr16H18N120O81P16", "method": "Quenched from the melt with the learned potential PET-MAD, and partly relaxed in r²SCAN with the channel's inner planes held. The barriers use this stack's line-up, HSE06 edges for the channel, and dielectric-dependent PBE0 edges for the vibrating glass. The channel is two mirrored halves, whose backs are capped with hydrogen and face each other across a gap.", "check_against_measurements": {"summary": "Barriers for holes were compared with 18 photoemission values from three groups, mostly of simple oxides on GaN. A change of insulator within one group's values was 0.63 eV off, against 1.03 eV for predicting no change, but among the metal oxides alone it was hardly better than predicting no change. Barriers for electrons failed the same check (1.6 eV off, no better than no change), and oxynitrides, the interface's own dipole and the other properties are unchecked.", "properties": {"barrier for holes": {"bar": "missed, with an error in a change of 0.63 eV, where 0.5 was allowed and predicting no change gives 1.03", "least_change_taken_as_resolved": "0.65 eV"}}, "failed": {"barrier for electrons": "an error in a change of 1.63 eV, against a bar of 0.50 and 1.60 for predicting no change"}}, "known_limit": "Against 12 measured cases on GaN and SiC, ten of this method's conduction edges were within about 0.8 eV, as often high as low. MgO's was about 3 eV too low, and that of an oxide of Al and Ti 1.5 eV too high. So a change in the barrier for electrons between insulators was no better than predicting none.", "caveats": ["By our own rule, a cell is partly crystallised if its cations' strongest Bragg peak is over half a perfect crystal's. Glassy ones have 0.15 to 0.4 of it, and some lie between.", "The hybrid's gaps of these glasses can miss those of real films by about 2 eV either way. Silica's is 9.9 eV against a measured 8.9 (Afanas'ev and Stesmans, 2000), and MgO's barriers on GaN are 2.3 eV for holes and 0.1 for electrons, against a measured 1.2 and 2.8 (Supardan and colleagues, 2019)."], "against_photoemission": "This very pair wasn't compared. In the check's ZrO₂ on GaN, the insulator's conduction edge over the channel's valence edge is 0.32 eV below one group's measured value, and the barrier for holes is 0.75 eV above one group's measured value. This design may miss by another amount.", "quench_ps": 13.8, "partly_crystallised": false, "strongest_bragg_peak_of_the_cations": 0.224, "barriers_ev": {"electrons": 2.716, "holes": 1.741}, "r2scan_gap_at_one_k_point_ev": 2.218, "largest_force_left_ev_angstrom": 0.12, "structure_from_learned_potential": {"lattice_angstrom": [[9.567, 5.524, 0.0], [-9.567, 5.524, 0.0], [0.0, 0.0, 45.689]], "sites_fractional": [["Ga", 0.9982, 0.4975, 0.613], ["Ga", 0.1706, 0.8326, 0.614], ["Ga", 0.0051, 0.0034, 0.6156], ["Ga", 0.1737, 0.336, 0.6147], ["Ga", 0.3408, 0.6707, 0.6161], ["Ga", 0.338, 0.1677, 0.613], ["Ga", 0.5124, 0.5033, 0.6155], ["Ga", 0.6701, 0.8344, 0.6104], ["Ga", 0.5046, 0.0003, 0.6118], ["Ga", 0.6657, 0.3256, 0.6174], ["Ga", 0.8385, 0.6672, 0.611], ["Ga", 0.8344, 0.1635, 0.6143], ["N", 0.17, 0.6646, 0.601], ["N", 0.3363, 0.9989, 0.5999], ["N", 0.171, 0.1702, 0.6], ["N", 0.3423, 0.5027, 0.6023], ["N", 0.5006, 0.8313, 0.5983], ["N", 0.5054, 0.3358, 0.6008], ["N", 0.6707, 0.6677, 0.5991], ["N", 0.8403, 0.0013, 0.5993], ["N", 0.6718, 0.1676, 0.5993], ["N", 0.829, 0.4949, 0.5997], ["N", 0.0062, 0.8367, 0.6004], ["N", 0.0041, 0.3304, 0.6012], ["Ga", 0.1676, 0.6665, 0.5578], ["Ga", 0.3336, 0.9998, 0.5571], ["Ga", 0.1669, 0.1672, 0.5576], ["Ga", 0.335, 0.5007, 0.5583], ["Ga", 0.4992, 0.8326, 0.5565], ["Ga", 0.5016, 0.3342, 0.5579], ["Ga", 0.6664, 0.6662, 0.5566], ["Ga", 0.8351, 0.001, 0.5571], ["Ga", 0.6678, 0.1678, 0.5572], ["Ga", 0.8316, 0.4979, 0.5573], ["Ga", 0.0014, 0.8348, 0.5574], ["Ga", 0.0005, 0.3322, 0.5577], ["N", 0.0, 0.5, 0.5433], ["N", 0.1667, 0.8333, 0.5433], ["N", 0.0, 0.0, 0.5433], ["N", 0.1667, 0.3333, 0.5433], ["N", 0.3333, 0.6667, 0.5433], ["N", 0.3333, 0.1667, 0.5433], ["N", 0.5, 0.5, 0.5433], ["N", 0.6667, 0.8333, 0.5433], ["N", 0.5, 0.0, 0.5433], ["N", 0.6667, 0.3333, 0.5433], ["N", 0.8333, 0.6667, 0.5433], ["N", 0.8333, 0.1667, 0.5433], ["Ga", 0.0, 0.5, 0.5004], ["Ga", 0.1667, 0.8333, 0.5004], ["Ga", 0.0, 0.0, 0.5004], ["Ga", 0.1667, 0.3333, 0.5004], ["Ga", 0.3333, 0.6667, 0.5004], ["Ga", 0.3333, 0.1667, 0.5004], ["Ga", 0.5, 0.5, 0.5004], ["Ga", 0.6667, 0.8333, 0.5004], ["Ga", 0.5, 0.0, 0.5004], ["Ga", 0.6667, 0.3333, 0.5004], ["Ga", 0.8333, 0.6667, 0.5004], ["Ga", 0.8333, 0.1667, 0.5004], ["N", 0.1667, 0.6667, 0.4864], ["N", 0.3333, 1.0, 0.4864], ["N", 0.1667, 0.1667, 0.4864], ["N", 0.3333, 0.5, 0.4864], ["N", 0.5, 0.8333, 0.4864], ["N", 0.5, 0.3333, 0.4864], ["N", 0.6667, 0.6667, 0.4864], ["N", 0.8333, 1.0, 0.4864], ["N", 0.6667, 0.1667, 0.4864], ["N", 0.8333, 0.5, 0.4864], ["N", 0.0, 0.8333, 0.4864], ["N", 1.0, 0.3333, 0.4864], ["Ga", 0.1667, 0.6667, 0.4436], ["Ga", 0.3333, 1.0, 0.4436], ["Ga", 0.1667, 0.1667, 0.4436], ["Ga", 0.3333, 0.5, 0.4436], ["Ga", 0.5, 0.8333, 0.4436], ["Ga", 0.5, 0.3333, 0.4436], ["Ga", 0.6667, 0.6667, 0.4436], ["Ga", 0.8333, 1.0, 0.4436], ["Ga", 0.6667, 0.1667, 0.4436], ["Ga", 0.8333, 0.5, 0.4436], ["Ga", 0.0, 0.8333, 0.4436], ["Ga", 1.0, 0.3333, 0.4436], ["N", 0.0, 0.5, 0.4296], ["N", 0.1667, 0.8333, 0.4296], ["N", 0.0, 0.0, 0.4296], ["N", 0.1667, 0.3333, 0.4296], ["N", 0.3333, 0.6667, 0.4296], ["N", 0.3333, 0.1667, 0.4296], ["N", 0.5, 0.5, 0.4296], ["N", 0.6667, 0.8333, 0.4296], ["N", 0.5, 0.0, 0.4296], ["N", 0.6667, 0.3333, 0.4296], ["N", 0.8333, 0.6667, 0.4296], ["N", 0.8333, 0.1667, 0.4296], ["Ga", 0.0, 0.5, 0.3867], ["Ga", 0.1667, 0.8333, 0.3867], ["Ga", 0.0, 0.0, 0.3867], ["Ga", 0.1667, 0.3333, 0.3867], ["Ga", 0.3333, 0.6667, 0.3867], ["Ga", 0.3333, 0.1667, 0.3867], ["Ga", 0.5, 0.5, 0.3867], ["Ga", 0.6667, 0.8333, 0.3867], ["Ga", 0.5, 0.0, 0.3867], ["Ga", 0.6667, 0.3333, 0.3867], ["Ga", 0.8333, 0.6667, 0.3867], ["Ga", 0.8333, 0.1667, 0.3867], ["N", 0.1667, 0.6667, 0.3727], ["N", 0.3333, 1.0, 0.3727], ["N", 0.1667, 0.1667, 0.3727], ["N", 0.3333, 0.5, 0.3727], ["N", 0.5, 0.8333, 0.3727], ["N", 0.5, 0.3333, 0.3727], ["N", 0.6667, 0.6667, 0.3727], ["N", 0.8333, 1.0, 0.3727], ["N", 0.6667, 0.1667, 0.3727], ["N", 0.8333, 0.5, 0.3727], ["N", 0.0, 0.8333, 0.3727], ["N", 1.0, 0.3333, 0.3727], ["H", 0.3333, 1.0, 0.3504], ["H", 0.1667, 0.1667, 0.3504], ["H", 0.3333, 0.5, 0.3504], ["H", 0.5, 0.8333, 0.3504], ["H", 0.6667, 0.6667, 0.3504], ["H", 0.6667, 0.1667, 0.3504], ["H", 0.8333, 0.5, 0.3504], ["H", 0.0, 0.8333, 0.3504], ["H", 1.0, 0.3333, 0.3504], ["Ga", 0.004, 0.5018, 0.0024], ["Ga", 0.1673, 0.8363, 0.002], ["Ga", 0.9971, 0.9997, 0.9983], ["Ga", 0.1659, 0.3342, 0.9982], ["Ga", 0.3321, 0.6681, 0.0004], ["Ga", 0.3295, 0.1687, 0.9987], ["Ga", 0.5002, 0.5008, 0.0027], ["Ga", 0.6655, 0.8379, 0.9992], ["Ga", 0.4982, 0.9976, 0.001], ["Ga", 0.6696, 0.3362, 0.0011], ["Ga", 0.8345, 0.6659, 0.0012], ["Ga", 0.8339, 0.1666, 0.0008], ["N", 0.1684, 0.6703, 0.0153], ["N", 0.3336, 0.005, 0.0143], ["N", 0.1636, 0.1669, 0.013], ["N", 0.3315, 0.4995, 0.0137], ["N", 0.4993, 0.8325, 0.0149], ["N", 0.4995, 0.3309, 0.0141], ["N", 0.6686, 0.6709, 0.0134], ["N", 0.8324, 0.9998, 0.0143], ["N", 0.6663, 0.1673, 0.0134], ["N", 0.8353, 0.5009, 0.0153], ["N", 0.9981, 0.8347, 0.0138], ["N", 0.0012, 0.3328, 0.0145], ["Ga", 0.1674, 0.6674, 0.0574], ["Ga", 0.3337, 0.0013, 0.0568], ["Ga", 0.1661, 0.1666, 0.056], ["Ga", 0.3321, 0.4996, 0.0567], ["Ga", 0.5002, 0.8331, 0.057], ["Ga", 0.4995, 0.3318, 0.0569], ["Ga", 0.6674, 0.6683, 0.0567], ["Ga", 0.8335, 0.9997, 0.0566], ["Ga", 0.6668, 0.1666, 0.0567], ["Ga", 0.8337, 0.5001, 0.0575], ["Ga", 0.9998, 0.8342, 0.0567], ["Ga", 0.0006, 0.3328, 0.0569], ["N", 0.0, 0.5, 0.0709], ["N", 0.1667, 0.8333, 0.0709], ["N", 0.0, 0.0, 0.0709], ["N", 0.1667, 0.3333, 0.0709], ["N", 0.3333, 0.6667, 0.0709], ["N", 0.3333, 0.1667, 0.0709], ["N", 0.5, 0.5, 0.0709], ["N", 0.6667, 0.8333, 0.0709], ["N", 0.5, 0.0, 0.0709], ["N", 0.6667, 0.3333, 0.0709], ["N", 0.8333, 0.6667, 0.0709], ["N", 0.8333, 0.1667, 0.0709], ["Ga", 0.0, 0.5, 0.1137], ["Ga", 0.1667, 0.8333, 0.1137], ["Ga", 0.0, 0.0, 0.1137], ["Ga", 0.1667, 0.3333, 0.1137], ["Ga", 0.3333, 0.6667, 0.1137], ["Ga", 0.3333, 0.1667, 0.1137], ["Ga", 0.5, 0.5, 0.1137], ["Ga", 0.6667, 0.8333, 0.1137], ["Ga", 0.5, 0.0, 0.1137], ["Ga", 0.6667, 0.3333, 0.1137], ["Ga", 0.8333, 0.6667, 0.1137], ["Ga", 0.8333, 0.1667, 0.1137], ["N", 0.1667, 0.6667, 0.1277], ["N", 0.3333, 1.0, 0.1277], ["N", 0.1667, 0.1667, 0.1277], ["N", 0.3333, 0.5, 0.1277], ["N", 0.5, 0.8333, 0.1277], ["N", 0.5, 0.3333, 0.1277], ["N", 0.6667, 0.6667, 0.1277], ["N", 0.8333, 1.0, 0.1277], ["N", 0.6667, 0.1667, 0.1277], ["N", 0.8333, 0.5, 0.1277], ["N", 0.0, 0.8333, 0.1277], ["N", 1.0, 0.3333, 0.1277], ["Ga", 0.1667, 0.6667, 0.1705], ["Ga", 0.3333, 1.0, 0.1705], ["Ga", 0.1667, 0.1667, 0.1705], ["Ga", 0.3333, 0.5, 0.1705], ["Ga", 0.5, 0.8333, 0.1705], ["Ga", 0.5, 0.3333, 0.1705], ["Ga", 0.6667, 0.6667, 0.1705], ["Ga", 0.8333, 1.0, 0.1705], ["Ga", 0.6667, 0.1667, 0.1705], ["Ga", 0.8333, 0.5, 0.1705], ["Ga", 0.0, 0.8333, 0.1705], ["Ga", 1.0, 0.3333, 0.1705], ["N", 0.0, 0.5, 0.1845], ["N", 0.1667, 0.8333, 0.1845], ["N", 0.0, 0.0, 0.1845], ["N", 0.1667, 0.3333, 0.1845], ["N", 0.3333, 0.6667, 0.1845], ["N", 0.3333, 0.1667, 0.1845], ["N", 0.5, 0.5, 0.1845], ["N", 0.6667, 0.8333, 0.1845], ["N", 0.5, 0.0, 0.1845], ["N", 0.6667, 0.3333, 0.1845], ["N", 0.8333, 0.6667, 0.1845], ["N", 0.8333, 0.1667, 0.1845], ["Ga", 0.0, 0.5, 0.2274], ["Ga", 0.1667, 0.8333, 0.2274], ["Ga", 0.0, 0.0, 0.2274], ["Ga", 0.1667, 0.3333, 0.2274], ["Ga", 0.3333, 0.6667, 0.2274], ["Ga", 0.3333, 0.1667, 0.2274], ["Ga", 0.5, 0.5, 0.2274], ["Ga", 0.6667, 0.8333, 0.2274], ["Ga", 0.5, 0.0, 0.2274], ["Ga", 0.6667, 0.3333, 0.2274], ["Ga", 0.8333, 0.6667, 0.2274], ["Ga", 0.8333, 0.1667, 0.2274], ["N", 0.1667, 0.6667, 0.2414], ["N", 0.3333, 1.0, 0.2414], ["N", 0.1667, 0.1667, 0.2414], ["N", 0.3333, 0.5, 0.2414], ["N", 0.5, 0.8333, 0.2414], ["N", 0.5, 0.3333, 0.2414], ["N", 0.6667, 0.6667, 0.2414], ["N", 0.8333, 1.0, 0.2414], ["N", 0.6667, 0.1667, 0.2414], ["N", 0.8333, 0.5, 0.2414], ["N", 0.0, 0.8333, 0.2414], ["N", 1.0, 0.3333, 0.2414], ["H", 0.3333, 1.0, 0.2637], ["H", 0.1667, 0.1667, 0.2637], ["H", 0.3333, 0.5, 0.2637], ["H", 0.5, 0.8333, 0.2637], ["H", 0.6667, 0.6667, 0.2637], ["H", 0.6667, 0.1667, 0.2637], ["H", 0.8333, 0.5, 0.2637], ["H", 0.0, 0.8333, 0.2637], ["H", 1.0, 0.3333, 0.2637], ["O", 0.741, 0.7063, 0.6961], ["O", 0.6272, 0.9879, 0.9101], ["P", 0.3884, 0.6674, 0.7746], ["P", 0.5026, 0.3753, 0.8021], ["O", 0.8414, 0.6763, 0.6516], ["P", 0.8086, 0.3069, 0.7394], ["O", 0.9682, 0.9901, 0.9584], ["O", 0.3815, 0.7652, 0.7504], ["O", 0.0373, 0.7834, 0.904], ["O", 0.8897, 0.0557, 0.8453], ["O", 0.7639, 0.732, 0.7518], ["Zr", 0.3639, 0.9463, 0.7473], ["O", 0.7142, 0.3693, 0.9605], ["O", 0.1832, 0.8269, 0.6546], ["O", 0.1122, 0.4635, 0.6947], ["O", 0.891, 0.5092, 0.9214], ["O", 0.2008, 0.3473, 0.6573], ["O", 0.8523, 0.2171, 0.7575], ["O", 0.7816, 0.244, 0.9073], ["Zr", 0.7307, 0.7556, 0.7964], ["O", 0.8242, 0.909, 0.8925], ["O", 0.6653, 0.499, 0.9208], ["O", 0.1662, 0.3311, 0.9573], ["O", 0.0337, 0.0321, 0.6549], ["O", 0.7756, 0.7942, 0.8419], ["P", 0.6613, 0.9803, 0.6628], ["O", 0.0197, 0.9321, 0.8624], ["P", 0.7193, 0.5936, 0.672], ["P", 0.2061, 0.2136, 0.7969], ["Zr", 0.2034, 0.2411, 0.924], ["O", 0.8487, 0.174, 0.9603], ["O", 0.3057, 0.8265, 0.9168], ["O", 0.5179, 0.4765, 0.9638], ["P", 0.5317, 0.5089, 0.9313], ["O", 0.4776, 0.336, 0.7703], ["O", 0.2127, 0.2216, 0.7641], ["O", 0.3417, 0.3264, 0.8133], ["O", 0.1796, 0.9526, 0.7007], ["Zr", 0.8794, 0.1422, 0.7977], ["Zr", 0.4718, 0.7876, 0.9307], ["O", 0.2899, 0.66, 0.7992], ["O", 0.1969, 0.0435, 0.9035], ["O", 0.5347, 0.7258, 0.7876], ["Zr", 0.2696, 0.7624, 0.8347], ["O", 0.2785, 0.797, 0.7031], ["P", 0.8678, 0.9254, 0.8601], ["P", 0.2057, 0.405, 0.6884], ["O", 0.4651, 0.0312, 0.7826], ["O", 0.1859, 0.0655, 0.8067], ["P", 0.2343, 0.5274, 0.8863], ["O", 0.6643, 0.2856, 0.745], ["P", 0.7792, 0.5025, 0.9418], ["O", 0.5777, 0.5143, 0.7291], ["O", 0.5774, 0.5302, 0.6566], ["O", 0.1709, 0.2764, 0.7083], ["Zr", 0.4315, 0.7453, 0.6947], ["Zr", 0.9371, 0.484, 0.6919], ["P", 0.113, 0.9098, 0.7912], ["O", 0.5997, 0.5288, 0.8078], ["Zr", 0.9563, 0.3369, 0.9324], ["O", 0.9578, 0.8446, 0.7937], ["P", 0.6358, 0.1259, 0.8984], ["O", 0.0251, 0.6954, 0.6974], ["O", 0.6613, 0.87, 0.9592], ["O", 0.3761, 0.646, 0.896], ["O", 0.5378, 0.2828, 0.8207], ["O", 0.3036, 0.1556, 0.9575], ["O", 0.1983, 0.5749, 0.8576], ["O", 0.6161, 0.1293, 0.8662], ["O", 0.0327, 0.5063, 0.9628], ["O", 0.6219, 0.27, 0.6555], ["O", 0.795, 0.2722, 0.7049], ["P", 0.1185, 0.9093, 0.8836], ["O", 0.4114, 0.3879, 0.9158], ["O", 0.1232, 0.5188, 0.9095], ["O", 0.779, 0.9492, 0.7897], ["O", 0.7945, 0.1162, 0.6546], ["O", 0.456, 0.9032, 0.8358], ["O", 0.218, 0.8875, 0.8648], ["O", 0.6245, 0.9424, 0.6948], ["O", 0.5206, 0.1438, 0.9135], ["O", 0.6684, 0.8525, 0.6505], ["O", 0.3408, 0.5233, 0.7616], ["O", 0.4722, 0.9779, 0.9614], ["O", 0.926, 0.4599, 0.7394], ["O", 0.7383, 0.4849, 0.6895], ["Zr", 0.3706, 0.3758, 0.7365], ["Zr", 0.1947, 0.1258, 0.6804], ["O", 0.5665, 0.7317, 0.7245], ["O", 0.8417, 0.637, 0.9603], ["O", 0.529, 0.9804, 0.6511], ["O", 0.9994, 0.187, 0.9148], ["O", 0.5662, 0.6554, 0.9255], ["Zr", 0.1119, 0.6845, 0.9326], ["P", 0.1633, 0.8174, 0.6875], ["P", 0.6613, 0.6715, 0.7269], ["O", 0.4731, 0.0589, 0.7153], ["O", 0.3534, 0.514, 0.6998], ["O", 0.3997, 0.2586, 0.7075], ["O", 0.1753, 0.9335, 0.7607], ["O", 0.7563, 0.1962, 0.8148], ["O", 0.3647, 0.6805, 0.6559], ["Zr", 0.3476, 0.0142, 0.9368], ["O", 0.3359, 0.6762, 0.9604], ["O", 0.1685, 0.8402, 0.9615], ["O", 0.2165, 0.3823, 0.8869], ["Zr", 0.8332, 0.0015, 0.9329], ["Zr", 0.5593, 0.1073, 0.8217], ["Zr", 0.5773, 0.2469, 0.6975], ["O", 0.9559, 0.4701, 0.651], ["O", 0.1627, 0.8266, 0.8088], ["O", 0.3336, 0.1614, 0.6524], ["O", 0.0902, 0.2333, 0.8086]]}, "structure_after_r2scan": {"lattice_angstrom": [[9.567, 5.524, 0.0], [-9.567, 5.524, 0.0], [0.0, 0.0, 45.689]], "sites_fractional": [["Ga", 0.9968, 0.4962, 0.6133], ["Ga", 0.17, 0.8318, 0.6136], ["Ga", 0.0046, 0.0025, 0.6154], ["Ga", 0.173, 0.3352, 0.6144], ["Ga", 0.3399, 0.6691, 0.6157], ["Ga", 0.3368, 0.1671, 0.6132], ["Ga", 0.5121, 0.5027, 0.6156], ["Ga", 0.6695, 0.8339, 0.6107], ["Ga", 0.5038, 0.9994, 0.6119], ["Ga", 0.6642, 0.324, 0.6181], ["Ga", 0.8379, 0.6668, 0.6113], ["Ga", 0.8336, 0.1626, 0.6145], ["N", 0.1689, 0.6632, 0.6009], ["N", 0.336, 0.9985, 0.6], ["N", 0.1701, 0.1694, 0.5998], ["N", 0.3421, 0.5016, 0.602], ["N", 0.5003, 0.8308, 0.5983], ["N", 0.5048, 0.3351, 0.6009], ["N", 0.6704, 0.6677, 0.5992], ["N", 0.8394, 0.0007, 0.5994], ["N", 0.6713, 0.1671, 0.5996], ["N", 0.828, 0.4945, 0.5999], ["N", 0.0055, 0.8356, 0.6003], ["N", 0.0031, 0.3295, 0.6012], ["Ga", 0.1673, 0.6662, 0.5578], ["Ga", 0.3337, 0.9999, 0.5572], ["Ga", 0.1668, 0.1671, 0.5575], ["Ga", 0.3351, 0.5006, 0.5583], ["Ga", 0.4992, 0.8327, 0.5566], ["Ga", 0.5016, 0.3342, 0.5581], ["Ga", 0.6664, 0.6662, 0.5568], ["Ga", 0.835, 0.0009, 0.5572], ["Ga", 0.6678, 0.1679, 0.5574], ["Ga", 0.8313, 0.4978, 0.5576], ["Ga", 0.0011, 0.8346, 0.5574], ["Ga", 0.0003, 0.3321, 0.5578], ["N", 0.0, 0.5, 0.5433], ["N", 0.1667, 0.8333, 0.5433], ["N", 0.0, 0.0, 0.5433], ["N", 0.1667, 0.3333, 0.5433], ["N", 0.3333, 0.6667, 0.5433], ["N", 0.3333, 0.1667, 0.5433], ["N", 0.5, 0.5, 0.5433], ["N", 0.6667, 0.8333, 0.5433], ["N", 0.5, 0.0, 0.5433], ["N", 0.6667, 0.3333, 0.5433], ["N", 0.8333, 0.6667, 0.5433], ["N", 0.8333, 0.1667, 0.5433], ["Ga", 0.0, 0.5, 0.5004], ["Ga", 0.1667, 0.8333, 0.5004], ["Ga", 0.0, 0.0, 0.5004], ["Ga", 0.1667, 0.3333, 0.5004], ["Ga", 0.3333, 0.6667, 0.5004], ["Ga", 0.3333, 0.1667, 0.5004], ["Ga", 0.5, 0.5, 0.5004], ["Ga", 0.6667, 0.8333, 0.5004], ["Ga", 0.5, 0.0, 0.5004], ["Ga", 0.6667, 0.3333, 0.5004], ["Ga", 0.8333, 0.6667, 0.5004], ["Ga", 0.8333, 0.1667, 0.5004], ["N", 0.1667, 0.6667, 0.4864], ["N", 0.3333, 1.0, 0.4864], ["N", 0.1667, 0.1667, 0.4864], ["N", 0.3333, 0.5, 0.4864], ["N", 0.5, 0.8333, 0.4864], ["N", 0.5, 0.3333, 0.4864], ["N", 0.6667, 0.6667, 0.4864], ["N", 0.8333, 1.0, 0.4864], ["N", 0.6667, 0.1667, 0.4864], ["N", 0.8333, 0.5, 0.4864], ["N", 0.0, 0.8333, 0.4864], ["N", 1.0, 0.3333, 0.4864], ["Ga", 0.1667, 0.6667, 0.4436], ["Ga", 0.3333, 1.0, 0.4436], ["Ga", 0.1667, 0.1667, 0.4436], ["Ga", 0.3333, 0.5, 0.4436], ["Ga", 0.5, 0.8333, 0.4436], ["Ga", 0.5, 0.3333, 0.4436], ["Ga", 0.6667, 0.6667, 0.4436], ["Ga", 0.8333, 1.0, 0.4436], ["Ga", 0.6667, 0.1667, 0.4436], ["Ga", 0.8333, 0.5, 0.4436], ["Ga", 0.0, 0.8333, 0.4436], ["Ga", 1.0, 0.3333, 0.4436], ["N", 0.0, 0.5, 0.4296], ["N", 0.1667, 0.8333, 0.4296], ["N", 0.0, 0.0, 0.4296], ["N", 0.1667, 0.3333, 0.4296], ["N", 0.3333, 0.6667, 0.4296], ["N", 0.3333, 0.1667, 0.4296], ["N", 0.5, 0.5, 0.4296], ["N", 0.6667, 0.8333, 0.4296], ["N", 0.5, 0.0, 0.4296], ["N", 0.6667, 0.3333, 0.4296], ["N", 0.8333, 0.6667, 0.4296], ["N", 0.8333, 0.1667, 0.4296], ["Ga", 0.0, 0.5, 0.3867], ["Ga", 0.1667, 0.8333, 0.3867], ["Ga", 0.0, 0.0, 0.3867], ["Ga", 0.1667, 0.3333, 0.3867], ["Ga", 0.3333, 0.6667, 0.3867], ["Ga", 0.3333, 0.1667, 0.3867], ["Ga", 0.5, 0.5, 0.3867], ["Ga", 0.6667, 0.8333, 0.3867], ["Ga", 0.5, 0.0, 0.3867], ["Ga", 0.6667, 0.3333, 0.3867], ["Ga", 0.8333, 0.6667, 0.3867], ["Ga", 0.8333, 0.1667, 0.3867], ["N", 0.1667, 0.6667, 0.3727], ["N", 0.3333, 1.0, 0.3727], ["N", 0.1667, 0.1667, 0.3727], ["N", 0.3333, 0.5, 0.3727], ["N", 0.5, 0.8333, 0.3727], ["N", 0.5, 0.3333, 0.3727], ["N", 0.6667, 0.6667, 0.3727], ["N", 0.8333, 1.0, 0.3727], ["N", 0.6667, 0.1667, 0.3727], ["N", 0.8333, 0.5, 0.3727], ["N", 0.0, 0.8333, 0.3727], ["N", 1.0, 0.3333, 0.3727], ["H", 0.3333, 1.0, 0.3504], ["H", 0.1667, 0.1667, 0.3504], ["H", 0.3333, 0.5, 0.3504], ["H", 0.5, 0.8333, 0.3504], ["H", 0.6667, 0.6667, 0.3504], ["H", 0.6667, 0.1667, 0.3504], ["H", 0.8333, 0.5, 0.3504], ["H", 0.0, 0.8333, 0.3504], ["H", 1.0, 0.3333, 0.3504], ["Ga", 0.0023, 0.5017, 0.002], ["Ga", 0.1647, 0.8354, 0.0018], ["Ga", 0.9954, 0.0002, 0.9979], ["Ga", 0.1645, 0.3341, 0.9982], ["Ga", 0.3311, 0.6677, 0.0003], ["Ga", 0.327, 0.1684, 0.9986], ["Ga", 0.4984, 0.5009, 0.0026], ["Ga", 0.6632, 0.8375, 0.9988], ["Ga", 0.4955, 0.9968, 0.0005], ["Ga", 0.6677, 0.3365, 0.0008], ["Ga", 0.8324, 0.6656, 0.0008], ["Ga", 0.832, 0.1671, 0.0004], ["N", 0.1669, 0.6698, 0.0151], ["N", 0.3313, 0.0044, 0.0141], ["N", 0.1617, 0.1667, 0.0131], ["N", 0.3301, 0.4992, 0.0138], ["N", 0.498, 0.8329, 0.0148], ["N", 0.4979, 0.3311, 0.0138], ["N", 0.6672, 0.6709, 0.0133], ["N", 0.8307, 0.0003, 0.0139], ["N", 0.6639, 0.1672, 0.0132], ["N", 0.8337, 0.501, 0.0151], ["N", 0.9958, 0.8347, 0.0136], ["N", 0.9997, 0.3331, 0.0142], ["Ga", 0.1672, 0.6673, 0.0573], ["Ga", 0.3334, 0.0013, 0.0567], ["Ga", 0.1658, 0.1666, 0.056], ["Ga", 0.3319, 0.4995, 0.0567], ["Ga", 0.5, 0.8332, 0.0569], ["Ga", 0.4992, 0.3318, 0.0568], ["Ga", 0.6674, 0.6684, 0.0566], ["Ga", 0.8332, 0.9998, 0.0564], ["Ga", 0.6664, 0.1665, 0.0565], ["Ga", 0.8336, 0.5002, 0.0574], ["Ga", 0.9993, 0.8342, 0.0566], ["Ga", 0.0005, 0.3329, 0.0568], ["N", 0.0, 0.5, 0.0709], ["N", 0.1667, 0.8333, 0.0709], ["N", 0.0, 0.0, 0.0709], ["N", 0.1667, 0.3333, 0.0709], ["N", 0.3333, 0.6667, 0.0709], ["N", 0.3333, 0.1667, 0.0709], ["N", 0.5, 0.5, 0.0709], ["N", 0.6667, 0.8333, 0.0709], ["N", 0.5, 0.0, 0.0709], ["N", 0.6667, 0.3333, 0.0709], ["N", 0.8333, 0.6667, 0.0709], ["N", 0.8333, 0.1667, 0.0709], ["Ga", 0.0, 0.5, 0.1137], ["Ga", 0.1667, 0.8333, 0.1137], ["Ga", 0.0, 0.0, 0.1137], ["Ga", 0.1667, 0.3333, 0.1137], ["Ga", 0.3333, 0.6667, 0.1137], ["Ga", 0.3333, 0.1667, 0.1137], ["Ga", 0.5, 0.5, 0.1137], ["Ga", 0.6667, 0.8333, 0.1137], ["Ga", 0.5, 0.0, 0.1137], ["Ga", 0.6667, 0.3333, 0.1137], ["Ga", 0.8333, 0.6667, 0.1137], ["Ga", 0.8333, 0.1667, 0.1137], ["N", 0.1667, 0.6667, 0.1277], ["N", 0.3333, 1.0, 0.1277], ["N", 0.1667, 0.1667, 0.1277], ["N", 0.3333, 0.5, 0.1277], ["N", 0.5, 0.8333, 0.1277], ["N", 0.5, 0.3333, 0.1277], ["N", 0.6667, 0.6667, 0.1277], ["N", 0.8333, 1.0, 0.1277], ["N", 0.6667, 0.1667, 0.1277], ["N", 0.8333, 0.5, 0.1277], ["N", 0.0, 0.8333, 0.1277], ["N", 1.0, 0.3333, 0.1277], ["Ga", 0.1667, 0.6667, 0.1705], ["Ga", 0.3333, 1.0, 0.1705], ["Ga", 0.1667, 0.1667, 0.1705], ["Ga", 0.3333, 0.5, 0.1705], ["Ga", 0.5, 0.8333, 0.1705], ["Ga", 0.5, 0.3333, 0.1705], ["Ga", 0.6667, 0.6667, 0.1705], ["Ga", 0.8333, 1.0, 0.1705], ["Ga", 0.6667, 0.1667, 0.1705], ["Ga", 0.8333, 0.5, 0.1705], ["Ga", 0.0, 0.8333, 0.1705], ["Ga", 1.0, 0.3333, 0.1705], ["N", 0.0, 0.5, 0.1845], ["N", 0.1667, 0.8333, 0.1845], ["N", 0.0, 0.0, 0.1845], ["N", 0.1667, 0.3333, 0.1845], ["N", 0.3333, 0.6667, 0.1845], ["N", 0.3333, 0.1667, 0.1845], ["N", 0.5, 0.5, 0.1845], ["N", 0.6667, 0.8333, 0.1845], ["N", 0.5, 0.0, 0.1845], ["N", 0.6667, 0.3333, 0.1845], ["N", 0.8333, 0.6667, 0.1845], ["N", 0.8333, 0.1667, 0.1845], ["Ga", 0.0, 0.5, 0.2274], ["Ga", 0.1667, 0.8333, 0.2274], ["Ga", 0.0, 0.0, 0.2274], ["Ga", 0.1667, 0.3333, 0.2274], ["Ga", 0.3333, 0.6667, 0.2274], ["Ga", 0.3333, 0.1667, 0.2274], ["Ga", 0.5, 0.5, 0.2274], ["Ga", 0.6667, 0.8333, 0.2274], ["Ga", 0.5, 0.0, 0.2274], ["Ga", 0.6667, 0.3333, 0.2274], ["Ga", 0.8333, 0.6667, 0.2274], ["Ga", 0.8333, 0.1667, 0.2274], ["N", 0.1667, 0.6667, 0.2414], ["N", 0.3333, 1.0, 0.2414], ["N", 0.1667, 0.1667, 0.2414], ["N", 0.3333, 0.5, 0.2414], ["N", 0.5, 0.8333, 0.2414], ["N", 0.5, 0.3333, 0.2414], ["N", 0.6667, 0.6667, 0.2414], ["N", 0.8333, 1.0, 0.2414], ["N", 0.6667, 0.1667, 0.2414], ["N", 0.8333, 0.5, 0.2414], ["N", 0.0, 0.8333, 0.2414], ["N", 1.0, 0.3333, 0.2414], ["H", 0.3333, 1.0, 0.2637], ["H", 0.1667, 0.1667, 0.2637], ["H", 0.3333, 0.5, 0.2637], ["H", 0.5, 0.8333, 0.2637], ["H", 0.6667, 0.6667, 0.2637], ["H", 0.6667, 0.1667, 0.2637], ["H", 0.8333, 0.5, 0.2637], ["H", 0.0, 0.8333, 0.2637], ["H", 1.0, 0.3333, 0.2637], ["O", 0.7384, 0.7037, 0.6969], ["O", 0.6169, 0.9858, 0.9103], ["P", 0.3734, 0.6598, 0.7743], ["P", 0.489, 0.3722, 0.8031], ["O", 0.8405, 0.6781, 0.6518], ["P", 0.8044, 0.3061, 0.7402], ["O", 0.9669, 0.9951, 0.9579], ["O", 0.3721, 0.7615, 0.7504], ["O", 0.026, 0.7835, 0.9036], ["O", 0.8765, 0.0522, 0.8453], ["O", 0.7521, 0.7197, 0.753], ["Zr", 0.3519, 0.9408, 0.747], ["O", 0.7055, 0.3687, 0.9599], ["O", 0.1807, 0.8271, 0.6541], ["O", 0.1145, 0.4679, 0.694], ["O", 0.88, 0.507, 0.9203], ["O", 0.1967, 0.3472, 0.6566], ["O", 0.8428, 0.2141, 0.7588], ["O", 0.7699, 0.2413, 0.9063], ["Zr", 0.7164, 0.7509, 0.7971], ["O", 0.8157, 0.9092, 0.8928], ["O", 0.6572, 0.4999, 0.9203], ["O", 0.1616, 0.329, 0.9575], ["O", 0.0301, 0.0294, 0.6547], ["O", 0.7654, 0.7914, 0.8425], ["P", 0.6588, 0.9792, 0.6632], ["O", 0.0108, 0.9341, 0.8623], ["P", 0.719, 0.5936, 0.6723], ["P", 0.1934, 0.2075, 0.7966], ["Zr", 0.1936, 0.2397, 0.9239], ["O", 0.8397, 0.1738, 0.9599], ["O", 0.2922, 0.8224, 0.9168], ["O", 0.5134, 0.4809, 0.9635], ["P", 0.5225, 0.5077, 0.9309], ["O", 0.4704, 0.3383, 0.7709], ["O", 0.2033, 0.2151, 0.7637], ["O", 0.3268, 0.3225, 0.8132], ["O", 0.1773, 0.9487, 0.7005], ["Zr", 0.8617, 0.1335, 0.7992], ["Zr", 0.4621, 0.7842, 0.9303], ["O", 0.2723, 0.6512, 0.7983], ["O", 0.1892, 0.0424, 0.9033], ["O", 0.5181, 0.7136, 0.7876], ["Zr", 0.2515, 0.7524, 0.834], ["O", 0.2787, 0.7964, 0.7019], ["P", 0.8575, 0.9233, 0.8603], ["P", 0.2037, 0.4045, 0.6877], ["O", 0.4479, 0.0279, 0.7824], ["O", 0.1759, 0.061, 0.8065], ["P", 0.2225, 0.5253, 0.8861], ["O", 0.6618, 0.2911, 0.7452], ["P", 0.7702, 0.5017, 0.9412], ["O", 0.569, 0.5065, 0.7277], ["O", 0.5778, 0.5308, 0.6567], ["O", 0.1643, 0.275, 0.7076], ["Zr", 0.4297, 0.7419, 0.6943], ["Zr", 0.9338, 0.4786, 0.6921], ["P", 0.0992, 0.9053, 0.791], ["O", 0.586, 0.5248, 0.8096], ["Zr", 0.9435, 0.3361, 0.9316], ["O", 0.945, 0.847, 0.7934], ["P", 0.6228, 0.1219, 0.8985], ["O", 0.0245, 0.691, 0.6966], ["O", 0.6563, 0.8664, 0.9588], ["O", 0.3634, 0.6476, 0.8949], ["O", 0.5203, 0.276, 0.8213], ["O", 0.2968, 0.152, 0.9578], ["O", 0.181, 0.565, 0.8572], ["O", 0.5965, 0.12, 0.8665], ["O", 0.0224, 0.5056, 0.9621], ["O", 0.6147, 0.2669, 0.656], ["O", 0.7902, 0.2685, 0.7057], ["P", 0.1096, 0.9094, 0.8833], ["O", 0.4025, 0.3838, 0.9161], ["O", 0.1122, 0.5174, 0.9095], ["O", 0.7582, 0.9415, 0.7897], ["O", 0.7924, 0.1145, 0.6547], ["O", 0.4375, 0.8927, 0.8346], ["O", 0.207, 0.8857, 0.8643], ["O", 0.622, 0.9412, 0.6951], ["O", 0.5103, 0.1416, 0.9143], ["O", 0.6655, 0.851, 0.6508], ["O", 0.3257, 0.5172, 0.7602], ["O", 0.4624, 0.9706, 0.9611], ["O", 0.9252, 0.4573, 0.7396], ["O", 0.7379, 0.4841, 0.6893], ["Zr", 0.3615, 0.3706, 0.7368], ["Zr", 0.1887, 0.1219, 0.6808], ["O", 0.5616, 0.7272, 0.7246], ["O", 0.8368, 0.6367, 0.9597], ["O", 0.5273, 0.9796, 0.6512], ["O", 0.9899, 0.1891, 0.9145], ["O", 0.5543, 0.6525, 0.9238], ["Zr", 0.0973, 0.6826, 0.9321], ["P", 0.1618, 0.8148, 0.6869], ["P", 0.6538, 0.6639, 0.7273], ["O", 0.4694, 0.0571, 0.7159], ["O", 0.3524, 0.5101, 0.6988], ["O", 0.3902, 0.2512, 0.7081], ["O", 0.1615, 0.9273, 0.7604], ["O", 0.7357, 0.187, 0.815], ["O", 0.3628, 0.6789, 0.6555], ["Zr", 0.3371, 0.0103, 0.9372], ["O", 0.334, 0.6705, 0.9605], ["O", 0.1583, 0.8367, 0.9616], ["O", 0.2078, 0.3816, 0.8874], ["Zr", 0.8264, 0.0012, 0.9331], ["Zr", 0.5391, 0.0992, 0.822], ["Zr", 0.5727, 0.2457, 0.6986], ["O", 0.9489, 0.4641, 0.651], ["O", 0.1447, 0.8184, 0.8086], ["O", 0.327, 0.1623, 0.6524], ["O", 0.0752, 0.2249, 0.8076]]}, "definitions": "The barrier for holes is the channel's valence edge less the insulator's, and that for electrons is the insulator's conduction edge less the channel's. By our own rule, the glass's valence edge passes over one filled level for every 20 anions, which in oxides usually puts it 0.2 to 0.7 eV under the highest, and with nitrogen can put it further. Its conduction edge passes over up to as many empty levels that are spread over fewer than ten atoms.", "run_times": ["r²SCAN and HSE06 on the channel's crystal (4 atoms): 11 s on 16 vCPUs (Intel Xeon).", "melt, quench and vibrations of the glass with PET-MAD, 6 runs (104 atoms): 822 to 900 s each on 4 vCPUs (Intel Xeon).", "r²SCAN relaxation of the glass in the DFT code, 6 runs (104 atoms): 122 to 902 s each on 16 vCPUs (AMD EPYC, Intel Xeon).", "levels of the glass in the DFT code, once with HSE06 and twice with dielectric-dependent PBE0, 6 runs (104 atoms): 188 to 591 s each on 16 vCPUs (AMD EPYC, Intel Xeon).", "melt and quench of the insulator on the channel with PET-MAD, 10 runs (281 atoms): 663 to 1,721 s each on 16 vCPUs (AMD EPYC, Intel Xeon).", "r²SCAN relaxation of the stack in the DFT code, 10 runs (371 atoms): 342 to 824 s each on 16 vCPUs (AMD EPYC, Intel Xeon)."]}